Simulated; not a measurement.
{"formula": "Hf3Re2Zn", "space_group": "P4/mmm", "property": "optical response and colour of a metal", "method": {"name": "r²SCAN", "program": "dft", "known_error": "In our tests on 21 metals, its reflectance near 633 nm missed the measured one by 4 percentage points in the median, but by 19 to 28 in copper, TiN and AuAl₂, and in an earlier test by 38 in VN."}, "notes": ["The spectrum is that of independent particles, without local fields or spin–orbit coupling. The free electrons' damping isn't calculated, but taken as 0.1 eV. The transitions between bands are smeared by 0.1 eV, and their lifetimes, which would smooth peaks and dips, are left out.", "A reflectance is a flat surface's at normal incidence, and the colour is that of its mirror reflection in daylight. They and ε are means over polarisations. The film is free-standing and has that mean ε, and the sunlight is AM1.5G. The sphere is far smaller than the wavelength, and a value for a range is a mean over photon energy.", "The lowest plasmon is taken as the first energy at which ε₁ rises through zero with an ε₂ under 2, or under 5 if that zero is sharp. The strongest peak of energy loss can lie far higher. Over 8 eV ε₁ often grazes zero, so the plasmon can be many eV wide, and another zero could have counted. Its energy hasn't been tested against measurement."], "values": {"unscreened_plasma_energy_of_free_electrons_eV": 4.5, "least_unscreened_plasma_energy_over_polarisations_eV": 4.22, "polarisation_of_plasmon_and_onset": "none, as they are those of the mean ε", "lowest_plasmon_eV": 15.6, "interband_onset_eV": null, "reflectance_percent": {"450 nm": 51, "550 nm": 44, "633 nm": 38, "650 nm": 38}, "permittivity_at_633_nm": {"ε1": 11, "ε2": 10}, "interband_ε2": {"0.5 eV": 74, "0.75 eV": 28, "1 eV": 12, "1.25 eV": 10, "1.5 eV": 11, "2 eV": 9.7, "3 eV": 25, "5 eV": 14}, "colour_CIELAB": {"L*": 72, "a*": -1, "b*": -8, "C*": 8}, "sunlight_absorbed_by_an_opaque_piece_percent": 50, "daylight_through_a_10_nm_film_percent": 29, "width_of_hyperbolic_range_eV": 0.0, "absorption_of_a_small_sphere_in_water_um2_per_um3": {"400 to 700 nm": 7.2, "700 to 1350 nm": 8.3}, "mean_interband_ε2_from_800_to_2500_nm": 22}, "structure": {"cell": {"a": 3.305, "c": 9.737}, "sites": [["Hf", "1a", 0, 0, 0], ["Hf", "2g", 0, 0, 0.3249], ["Re", "2h", 0.5, 0.5, 0.1715], ["Zn", "1d", 0.5, 0.5, 0.5]], "relaxed_in": "r²SCAN", "starting_structure": "a calculated one from the Alexandria database"}, "ground_state": {"method": "r²SCAN", "program": "dft", "energy_above_hull_meV_per_atom": 3, "magnetic_order": "none"}, "notes_on_the_results": {"notes": ["The free electrons' plasma energy is 4.50 eV (4.6 across c and 4.2 along c). The mean ε₁ first rises through zero at 1.28 eV, but with an ε₂ of 11 that is too damped to count as a plasmon. The lowest zero that is sharp, or has little loss, is the plasmon at 15.60 eV.", "Up to 8 eV, the mean ε₂ of the transitions between bands has a local peak of 25 at 3.1 eV. It is already over 1 at 0.3 eV, the lowest energy that is looked at, so no onset is given. A clear window, in which it stays under 1 just above the plasmon, is looked for only where the plasmon lies under 5 eV.", "Between 0.5 and 5 eV, a small sphere of it in water absorbs with its most prominent peak at 1.29 eV, where its cross-section for each volume is 12 μm² per μm³ and ε is −2.5 + 8.7i for the polarisation that absorbs most. By 5 eV that cross-section has risen further, to 39. The sphere's plasmon needs ε₁ near −3.5 and a small ε₂.", "From 3.98 eV to 4.47 eV, ε₁ is negative for one polarisation and positive for another, and that is the widest of several such stretches. But to count as hyperbolic it has to be larger in size than ε₂ in both, and no such range is 0.05 eV wide. Within that stretch it comes nearest at 4.34 eV, where ε is 1.7 + 17i across c and −2.3 + 21i along c."]}, "run_times": {"this_property": ["r²SCAN single point with independent-particle optics (6 atoms, 588 k-points, 147-point k-mesh for the optics, 118 bands, k·p interpolation between the k-points): 28 s on 4 vCPUs (AMD EPYC)."]}}